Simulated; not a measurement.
{"formula": "NpPd5Al2", "space_group": "I4/mmm", "property": "Bader charges", "method": {"name": "r²SCAN, with Bader's analysis of the density", "program": "our DFT code", "known_error": "In our tests on over 100 crystals, our DFT code's and VASP's mean charges of an element differed by 0.01 e in the median, and by about 0.3 e at most, in perchlorates, where our DFT code's match a calculation with all the electrons."}, "notes": ["Sites are numbered by element in the order of the structure's list, and are given only where an element's atoms differ by 0.05 e or more.", "A Bader charge is not an oxidation state: in a salt it's usually smaller, and in an alloy it also counts how the atoms share the space.", "Our own script averages the atoms' charges, and gives any maximum of the density on a bond between two like atoms of a non-metal or metalloid to those atoms.", "Electrons between the atoms, as in an electride, count as an atom's unless the density has a maximum there.", "The values leave out spin–orbit coupling.", "The remaining notes are on the crystal's structure and ground state.", "A partly filled 5f shell has several states in r²SCAN, and a calculation can end in one that is up to 0.1 eV per atom above the lowest, with another gap and another ranking of the magnetic orders. In our tests, r²SCAN's volumes for metals with moments on uranium, plutonium or americium ran from 6% too small to 15% too large.", "The ground state's moments on neptunium are the spins alone, without the orbital moments that spin–orbit coupling brings. The real moments on neptunium, and their order, may be quite different, and in many such metals they vanish.", "DFT can miss strong correlation in the 5f bands of neptunium, so the real states at the Fermi level may be quite different.", "r²SCAN can give a metal moments that are too large, or that the real one lacks, and can choose the wrong order."], "structure": {"cell": {"a": 4.151, "c": 14.994}, "sites": [["Np", "2a", 0, 0, 0], ["Pd", "2b", 0, 0, 0.5], ["Pd", "8g", 0, 0.5, 0.1467], ["Al", "4e", 0, 0, 0.2534]], "relaxed_in": "r²SCAN", "starting_structure": "a calculated one from the Materials Project"}, "values": {"mean_charges_e": {"Np": 1.47, "Pd": -1.07, "Al": 1.94}, "charges_of_unlike_sites_e": {"Pd1": -0.56, "Pd2": -1.19}, "mean_basin_volumes_Å3": {"Np": 18.9, "Pd": 19.7, "Al": 5.9}}, "ground_state": {"method": "r²SCAN", "program": "our DFT code", "energy_above_hull_meV_per_atom": 0, "magnetic_order": "antiferromagnetic"}, "notes_on_the_results": {"notes": ["The remaining notes are on the crystal's structure and ground state.", "Spin–orbit coupling takes the ground state's density of states at the Fermi level from 0.30 to 0.39 per eV per atom."]}, "run_times": {"this_property": ["Our DFT code, r²SCAN single point with Bader charges (16 atoms, 400 k-points, spin-polarised): 6.2 min on 16 vCPUs (AMD EPYC)."]}}